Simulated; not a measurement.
{"formula": "Y3PdAl3Sn2", "space_group": "P-62m", "property": "relaxed structure and formation energy", "method": {"name": "r²SCAN", "program": "dft", "known_error": "On alloys and other crystals with few anions or none in our tests, it missed measured formation enthalpies by 0.05 eV per atom and volumes by 1.5% on average. Its competing phases and elements may have used any of our builds. Put on one zero, their energies agreed within 0.13 meV per atom in nine of ten, but about one magnetic run in fifty ended in another state."}, "notes": ["A learned potential took the relaxation's first steps, and DFT finished it. No distortion of lower symmetry was looked for, except any that an order of spins or orbitals brings, so the crystal may be unstable against one.", "The values with spin–orbit coupling rest on a further run, with no atom moved. All the others leave it out.", "The hull is built from a list of measured and predicted phases of these elements, in the same method. Most of those were relaxed by a learned potential and then loosely by DFT, which in a few left the potential's cell as it was.", "In our tests the cohesive energies of 22 transition metals missed by 0.4 eV per atom on average, and a compound carries its elements' errors in proportion.", "The states at the Fermi level are averaged over about 0.1 eV.", "The formation energy is relative to hcp Y (ferromagnetic in r²SCAN, unlike the real metal; the moments lower that metal by about 40 meV per Y atom), fcc Pd (ferromagnetic in r²SCAN, unlike the real metal; the moments lower that metal by about 10 meV per Pd atom), fcc Al and grey Sn.", "Our list of phases has no other structure of this formula, so none was compared.", "r²SCAN puts grey tin, the reference for Sn, about 0.1 eV per atom too far below white tin, the metal (against the real difference in Mehl et al., arXiv:2010.07168). So a metal's formation energy can be about 0.1 eV too high for each Sn atom, as our fit to measured intermetallics also finds, with a wide scatter. That changes its energy above the hull only where elemental Sn is a competing phase."], "values": {"formation_energy_eV_per_atom": -0.775, "energy_above_hull_meV_per_atom": 31, "cohesive_energy_eV_per_atom": 4.53, "band_gap_eV": 0.0, "states_at_fermi_level_per_eV_per_atom": 0.43, "unenhanced_sommerfeld_coefficient_mJ_per_K2_per_mol_of_atoms": 1.02, "density_g_per_cm3": 5.8, "volume_Å3_per_atom": 21.99, "magnetic_order": "none", "formation_energy_with_spin_orbit_eV_per_atom": -0.776, "band_gap_with_spin_orbit_eV": 0.0, "states_at_fermi_level_with_spin_orbit_per_eV_per_atom": 0.43, "dimensions_of_bonding": 3, "is_polar": false, "nearest_neighbours_Å": {"Pd–Al": 2.71, "Y–Pd": 2.89, "Al–Sn": 2.9}, "neighbours": {"Y": "1 Pd at 2.89 Å, 4 Sn at 3.11 Å and 6 Al (4 at 3.33 and 2 at 3.50 Å)", "Pd": "6 Al at 2.71 Å and 3 Y at 2.89 Å", "Al": "2 Pd at 2.71 Å, 2 Al at 2.78 Å, 2 Sn at 2.90 Å and 6 Y (4 at 3.33 and 2 at 3.50 Å)", "Sn": "3 Al at 2.90 Å and 6 Y at 3.11 Å"}, "shortest_distances_of_other_pairs_Å": {"Y–Y": 3.83}, "lowest_mixture_of_other_formulas": [{"formula": "Y4Pd9Al24", "space_group": "P-1", "share_of_atoms": 0.457, "formation_energy_eV_per_atom": -0.752, "structure_is_by_analogy": true}, {"formula": "Y5Sn4", "space_group": "Pnma", "share_of_atoms": 0.389, "formation_energy_eV_per_atom": -0.891, "structure_is_from": "the Materials Project"}, {"formula": "YSn", "space_group": "Cmcm", "share_of_atoms": 0.099, "formation_energy_eV_per_atom": -0.853, "structure_is_by_analogy": true}, {"formula": "YAl2", "space_group": "Fd-3m", "share_of_atoms": 0.056, "formation_energy_eV_per_atom": -0.581, "structure_is_from": "the Materials Project"}], "energy_above_that_mixture_meV_per_atom": 31}, "structure": {"cell": {"a": 7.23, "c": 4.371}, "sites": [["Y", "3f", 0.4001, 0, 0], ["Pd", "1a", 0, 0, 0], ["Al", "3g", 0.7782, 0, 0.5], ["Sn", "2d", "1/3", "2/3", 0.5]], "relaxed_in": "r²SCAN", "before_relaxation": {"source": "a calculated one from the Alexandria database", "space_group": "P-62m", "cell": {"a": 7.278, "c": 4.365}, "sites": [["Y", "3f", 0.4, 0, 0], ["Pd", "1a", 0, 0, 0], ["Al", "3g", 0.7777, 0, 0.5], ["Sn", "2d", "1/3", "2/3", 0.5]]}}, "notes_on_the_results": {"notes": ["No lower state came from starting with parallel spins."]}, "run_times": {"relaxation_and_ground_state": ["The learned potential PET-MAD, first guess at the structure, which DFT may not use (9 atoms): 10 s on 4 vCPUs (Intel Xeon).", "r²SCAN single point, 5 runs (9 atoms): from 9 s (200 k-points, light settings) to 19 s (200 k-points, spin-polarised, light settings) on 4 vCPUs (AMD EPYC), summing to 81 s.", "r²SCAN relaxation (9 atoms, 225 k-points, 5 steps): 18 s on 4 vCPUs (AMD EPYC).", "r²SCAN single point with band energies (9 atoms, 324 k-points, bands at 116 k-points): 10 s on 16 vCPUs (AMD EPYC).", "r²SCAN single point with density of states (9 atoms, 112 k-points, 896-point k-mesh for the density of states): 19 s on 4 vCPUs (AMD EPYC).", "r²SCAN+SOC single point with density of states (9 atoms, 112 k-points, 896-point k-mesh for the density of states): 21 s on 16 vCPUs (AMD EPYC).", "Together these used 17 vCPU-minutes."]}}